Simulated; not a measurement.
{"series": "Co on La's site in different crystals", "what_changes": "the host, in order of its band gap", "about": "These values are gathered from the members' own records, and the series may have further members that aren't given here. A pair of members is compared in the methods that have both. The methods disagree on it if two put it in opposite orders, each by more than any stated margin, and it's otherwise too close to tell if one is within that margin. Signs are counted likewise. A percentage is null where the mean size is within the margin. Agreement between methods doesn't show that they're right.", "quantities": [{"quantity": "the donor level, at which it stops being positive, in eV below the conduction-band bottom", "methods_and_checks": ["Each member is one guest atom in a supercell at one k-point, corrected for the cell's size, and usually by a larger cell in r²SCAN, which in narrow gaps has four. With VASP its structures were searched for in PBEsol and relaxed in r²SCAN, with rVV10 where that is named. The hybrids HSE06 and DD-RSH-CAM, in our DFT code, start mainly from those and from each other's, and r²SCAN's levels are set against HSE06's band edges, so the three aren't independent. Spin–orbit coupling is left out. Where an element has several sites, members may be on different ones. A value that isn't settled is left out, and the members' own records have further doubts. On 104 measured levels r²SCAN was 14% of the gap off on average, which passed our mark. It missed on 3d metals on a site and in Ge. On 105 measured levels HSE06 was 13% of the gap off on average, which passed our mark. It missed on 3d metals on a site, on interstitials and in Ge. On 98 measured levels DD-RSH-CAM was 16% of the gap off on average, which passed our mark. It missed on 3d metals on a site, on interstitials, in Ge, on single acceptors, on interstitial hydrogen and on 3d metals. The tests of the method as it's run here weren't blind: the calculation, and our rules for which values count, were refined after results on those cases had been seen, though nothing was fitted to them. In earlier blind tests against measurement, all three passed our mark on hydrogen and missed it on single donors, and r²SCAN passed it on 3d metals and missed it on single acceptors. A level in the gap is never negative, so the tally of signs says nothing here."], "members": [{"member": "La2O3 (Ia-3)", "note": "It is (+3/0) in HSE06 and DD-RSH-CAM. It has no larger supercell.", "r²SCAN": 3.58, "HSE06": 3.96, "DD-RSH-CAM": 4.21}, {"member": "La2O3 (P-3m1)", "note": "It is (+3/0) in DD-RSH-CAM. It was also given starting structures that our other runs suggested, which other members may have lacked.", "r²SCAN": 3.72, "HSE06": 4.25, "DD-RSH-CAM": 4.49}, {"member": "LaAlO3 (R-3c)", "note": "It has no larger supercell.", "r²SCAN": 4.52, "HSE06": 5.18, "DD-RSH-CAM": 5.7}], "agreement": {"margin": 0.05, "all methods": {"on_each_member's_sign": {"agree": 3, "disagree": 0}, "on_each_pair's_order": {"agree": 3, "disagree": 0}}, "HSE06 against r²SCAN": {"on_each_member's_sign": {"agree": 3, "disagree": 0}, "on_each_pair's_order": {"agree": 3, "disagree": 0}, "mean_difference": 0.523, "mean_absolute_difference_as_percent_of_the_mean_size": 13.3, "mean_absolute_difference_in_changes_between_members_as_percent_of_their_mean_size": 29.8}, "DD-RSH-CAM against r²SCAN": {"on_each_member's_sign": {"agree": 3, "disagree": 0}, "on_each_pair's_order": {"agree": 3, "disagree": 0}, "mean_difference": 0.86, "mean_absolute_difference_as_percent_of_the_mean_size": 21.8, "mean_absolute_difference_in_changes_between_members_as_percent_of_their_mean_size": 58.5}}}, {"quantity": "the acceptor level, at which it turns negative, in eV above the valence-band top", "methods_and_checks": ["Each member is one guest atom in a supercell at one k-point, corrected for the cell's size, and usually by a larger cell in r²SCAN, which in narrow gaps has four. With VASP its structures were searched for in PBEsol and relaxed in r²SCAN, with rVV10 where that is named. The hybrids HSE06 and DD-RSH-CAM, in our DFT code, start mainly from those and from each other's, and r²SCAN's levels are set against HSE06's band edges, so the three aren't independent. Spin–orbit coupling is left out. Where an element has several sites, members may be on different ones. A value that isn't settled is left out, and the members' own records have further doubts. On 104 measured levels r²SCAN was 14% of the gap off on average, which passed our mark. It missed on 3d metals on a site and in Ge. On 105 measured levels HSE06 was 13% of the gap off on average, which passed our mark. It missed on 3d metals on a site, on interstitials and in Ge. On 98 measured levels DD-RSH-CAM was 16% of the gap off on average, which passed our mark. It missed on 3d metals on a site, on interstitials, in Ge, on single acceptors, on interstitial hydrogen and on 3d metals. The tests of the method as it's run here weren't blind: the calculation, and our rules for which values count, were refined after results on those cases had been seen, though nothing was fitted to them. In earlier blind tests against measurement, all three passed our mark on hydrogen and missed it on single donors, and r²SCAN passed it on 3d metals and missed it on single acceptors. A level in the gap is never negative, so the tally of signs says nothing here."], "members": [{"member": "La2O3 (Ia-3)", "note": "It has no larger supercell.", "r²SCAN": 2.44, "HSE06": 2.12, "DD-RSH-CAM": 2.74}, {"member": "La2O3 (P-3m1)", "note": "It was also given starting structures that our other runs suggested, which other members may have lacked.", "r²SCAN": 2.43, "HSE06": 2.1, "DD-RSH-CAM": 2.7}, {"member": "LaAlO3 (R-3c)", "note": "It has no larger supercell.", "r²SCAN": 1.53, "HSE06": 1.11, "DD-RSH-CAM": 1.69}], "agreement": {"margin": 0.05, "all methods": {"on_each_member's_sign": {"agree": 3, "disagree": 0}, "on_each_pair's_order": {"agree": 2, "disagree": 0, "too_close_to_tell": 1}}, "HSE06 against r²SCAN": {"on_each_member's_sign": {"agree": 3, "disagree": 0}, "on_each_pair's_order": {"agree": 2, "disagree": 0, "too_close_to_tell": 1}, "mean_difference": -0.357, "mean_absolute_difference_as_percent_of_the_mean_size": 16.7, "mean_absolute_difference_in_changes_between_members_as_percent_of_their_mean_size": 11.0}, "DD-RSH-CAM against r²SCAN": {"on_each_member's_sign": {"agree": 3, "disagree": 0}, "on_each_pair's_order": {"agree": 2, "disagree": 0, "too_close_to_tell": 1}, "mean_difference": 0.243, "mean_absolute_difference_as_percent_of_the_mean_size": 11.4, "mean_absolute_difference_in_changes_between_members_as_percent_of_their_mean_size": 15.4}}}, {"quantity": "formation energy from the elements at 0 K, with the Fermi level in mid-gap, in eV", "methods_and_checks": ["The guest comes from its element at 0 K, and any atom that it replaces returns to its own, so no compound limits their chemical potentials. The Fermi level is in the middle of HSE06's gap, and each method has its own lowest charge there. The elements have r²SCAN's structures and magnetic orders in each method, but for weak moments and moves worth under 0.05 eV, and any change that r²SCAN found in a larger supercell is added in each. Unless it's noted otherwise, the r²SCAN and rev-vdW-DF2 values are VASP's, shifted by our DFT code's difference from it on single points in r²SCAN. The HSE06 value comes from the same code and supercells as its levels, with no dispersion forces. The rev-vdW-DF2 value comes from single points in VASP on r²SCAN's structures and spins, at each charge within 0.5 eV of the lowest in r²SCAN. HSE06's and rev-vdW-DF2's formation energies haven't been checked against measurements."], "members": [{"member": "La2O3 (Ia-3)", "note": "HSE06's value rests on elemental Co and La, and a hybrid is poorly suited to a magnetic metal. It has no larger supercell.", "r²SCAN": 7.88, "HSE06": 6.78, "rev-vdW-DF2": 8.15}, {"member": "La2O3 (P-3m1)", "note": "HSE06's value rests on elemental Co and La, and a hybrid is poorly suited to a magnetic metal. It was also given starting structures that our other runs suggested, which other members may have lacked.", "r²SCAN": 6.85, "HSE06": 5.71, "rev-vdW-DF2": 7.32}, {"member": "LaAlO3 (R-3c)", "note": "HSE06's value rests on elemental Co and La, and a hybrid is poorly suited to a magnetic metal. It has no larger supercell.", "r²SCAN": 7.95, "HSE06": 6.61, "rev-vdW-DF2": 8.43}], "agreement": {"margin": 0.1, "all methods": {"on_each_member's_sign": {"agree": 3, "disagree": 0}, "on_each_pair's_order": {"agree": 2, "disagree": 1}}, "HSE06 against r²SCAN": {"on_each_member's_sign": {"agree": 3, "disagree": 0}, "on_each_pair's_order": {"agree": 2, "disagree": 0, "too_close_to_tell": 1}, "mean_difference": -1.19, "mean_absolute_difference_as_percent_of_the_mean_size": 15.8, "mean_absolute_difference_in_changes_between_members_as_percent_of_their_mean_size": 21.8}, "rev-vdW-DF2 against r²SCAN": {"on_each_member's_sign": {"agree": 3, "disagree": 0}, "on_each_pair's_order": {"agree": 2, "disagree": 0, "too_close_to_tell": 1}, "mean_difference": 0.407, "mean_absolute_difference_as_percent_of_the_mean_size": 5.4, "mean_absolute_difference_in_changes_between_members_as_percent_of_their_mean_size": 19.1}}}]}